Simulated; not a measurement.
{"formula": "Mg2MnNbO6", "space_group": "P1", "property": "Bader charges", "method": {"name": "r²SCAN+U (U = 1.7 eV on Mn), with Bader's analysis of the density", "program": "our DFT code", "known_error": "In our tests on over 100 crystals, our DFT code's and VASP's mean charges of an element differed by 0.01 e in the median, and by about 0.3 e at most, in perchlorates, where our DFT code's match a calculation with all the electrons."}, "notes": ["Sites are numbered by element in the order of the structure's list, and are given only where an element's atoms differ by 0.05 e or more.", "A Bader charge is not an oxidation state: in a salt it's usually smaller, and in an alloy it also counts how the atoms share the space.", "Our own script averages the atoms' charges, and gives any maximum of the density on a bond between two like atoms of a non-metal or metalloid to those atoms.", "The remaining notes are on the crystal's structure and ground state.", "In our tests on oxides, the gap in r²SCAN with a U missed measured ones by 0.5 eV on average, and was about as often too wide as too narrow.", "r²SCAN+U can choose the wrong magnetic order, or give one to a crystal that really has none."], "structure": {"cell": {"a": 5.053, "b": 5.159, "c": 5.419, "alpha": 62.55, "beta": 89.64, "gamma": 61.61}, "sites": [["Mg", "1a", 0, 0, 0], ["Mg", "1a", 0.5013, 0.0086, 0.4863], ["Mn", "1a", 0.7852, 0.4325, 0.3635], ["Nb", "1a", 0.2866, 0.4274, 0.8632], ["O", "1a", 0.0676, 0.5264, 0.1635], ["O", "1a", 0.2127, 0.8783, 0.6967], ["O", "1a", 0.3905, 0.9503, 0.156], ["O", "1a", 0.5785, 0.2543, 0.6592], ["O", "1a", 0.6883, 0.2482, 0.1701], ["O", "1a", 0.9133, 0.5272, 0.6502]], "relaxed_in": "r²SCAN+U (U = 1.7 eV on Mn)", "starting_structure": "a calculated one from the Alexandria database"}, "values": {"mean_charges_e": {"Mg": 1.76, "Mn": 1.85, "Nb": 2.85, "O": -1.37}, "charges_of_unlike_sites_e": {"O1": -1.37, "O2": -1.36, "O3": -1.42, "O4": -1.36, "O5": -1.38, "O6": -1.33}, "mean_basin_volumes_Å3": {"Mg": 4.7, "Mn": 8.1, "Nb": 9.0, "O": 13.3}}, "ground_state": {"method": "r²SCAN+U", "program": "our DFT code", "energy_above_hull_meV_per_atom": 48, "magnetic_order": "antiferromagnetic"}, "run_times": {"this_property": ["Our DFT code, r²SCAN+U single point with Bader charges (20 atoms, 192 k-points, spin-polarised): 1.7 min on 16 vCPUs (AMD EPYC)."]}}